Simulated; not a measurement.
{"material": "amorphous SiO₂/largely crystalline HfO₂ with an oxide layer of 50% Al and 50% Ho, at 10.9×10¹⁴ cations/cm²", "family": "thinner and thicker dipole layers between amorphous silica and largely crystalline hafnia", "design": {"dopant": "Al", "codopant": "Ho", "share": 50, "cations": 12}, "added_cations_1e14_per_cm2": {"Al": 5.44, "Ho": 5.44}, "method": "Learned potentials made this structure. NEP89 quenched the two films, and PET-MAD relaxed them, and then, with every mass set to 25 u, melted the middle of the stack at 5000 K, held it at 3200 K for 4.5 ps, cooled it to 1400 K in 9 ps and then to 100 K, and relaxed it. r²SCAN in our DFT code at 500 eV (PAW, Γ point, dipole correction) then relaxed it for up to 12 steps, towards 0.12 eV/Å. Atoms tagged 0 stayed where the potentials put them, and those tagged 2 moved as one body. The undoped stacks' and crystalline oxides' values were calculated beforehand in our DFT code, with the same PAW files. A threshold shift is the vacuum step of a blank, which is the same stack with a layer of HfO₂, less this stack's. The learned potential is poor for open 4f shells, so it melted Y in place of Ho, and only the DFT relaxation tells the two apart. There Ho is trivalent, with its 4f electrons held in the core, so their levels are left out of the gap. The blank's layer has as many cations as this one. What HSE06 adds to the blank is taken from a blank with eight. No cell was tested for whether bonds still join the silica to the hafnia.", "check_against_measurements": "At this dose the method failed its check. With La, Al and Y, mean shifts from the blank were 0.37 V off, where predicting no shift gives 0.29, though the three came out in the measured order. From the stack with no layer, which wasn't the check's zero, they were 0.20 V off. The measured values were interpolated or scaled from other doses, and the other elements and quantities are unchecked at this one. Measured with Al alone, in other stacks: +40 mV for each 10¹⁴/cm² (Suarez-Segovia et al., IEEE Electron Device Letters), and +0.12 V for 0.56 nm of its oxide (Zheng et al., IEEE Transactions on Electron Devices, 2022). No measured shift was compared for Ho.", "limits": "There is no silicon channel, gate metal or fixed charge, and the layer was put at the interface by hand. The potentials have no explicit long-range electrostatics. PET-MAD's energies favour large dipoles more than r²SCAN's do, so it probably exaggerates differences between layers. The slab's free faces can set its gap. The melt's height is fixed by an assumed volume for each oxide, which the added thickness mostly repeats.", "note": "This is one small glass. Its step scatters from glass to glass by 0.6 to 1.2 V, depending on the layer, so only the mean of many is a prediction. A state's shares are as our DFT code divides it among the atoms, and another division would give other shares.", "caution": "Some of these results are doubtful; see the notes after them.", "zero_of_the_shifts": "The blank only adds HfO₂ to HfO₂, which should shift nothing, yet its vacuum step lies 0.41 ± 0.05 V from that of the stack with no layer, for an unknown cause. So the zero of these shifts is unsure by about that much, and those from the blank were mostly more negative than the measured ones. This layer's mean shift is negative from the blank and positive from the stack with no layer, so the calculation doesn't show which way it moves a threshold.", "threshold_shift_of_all_cells_V": {"mean": -0.282, "standard_error": 0.087, "cells": 128, "mean_from_the_stack_with_no_layer": 0.128}, "r2SCAN": {"vacuum_step_hafnia_less_silica_eV": -1.427, "slab_gap_eV": 4.479, "highest_filled_state_shares": {"Si": 0.0, "O": 0.95, "Hf": 0.05, "Al": 0.0, "Ho": 0.0}, "lowest_empty_state_shares": {"Si": 0.02, "O": 0.55, "Hf": 0.12, "Al": 0.04, "Ho": 0.27}, "threshold_shift_V": -0.157, "largest_force_left_eV_per_angstrom": 0.073, "dopants": {"Al": {"effective_coordination_number": 4.32, "oxygen_bond_angstrom": 1.793, "share_of_its_oxygens_on_Si": 0.24, "share_of_its_oxygens_on_Hf": 0.52}, "Ho": {"effective_coordination_number": 4.85, "oxygen_bond_angstrom": 2.225, "share_of_its_oxygens_on_Si": 0.32, "share_of_its_oxygens_on_Hf": 0.48}}, "Si_O_Si_bridges": 42, "oxygens_on_one_Si": 12, "O_O_bonds": 0}, "structure_from_the_learned_potentials": {"cell_angstrom": [10.5, 10.5, 30.0], "elements": "Si Si O O O O O Si O O Si O O O Si O O O Si O O Si Si O O O O Si O O O O Si O Si O Si O Si O O O O O Si O Si Si Si O O Si Si O O O O O O Si O O O O O Si O Si Si O Si O O O O Hf O Hf Hf Hf O O O O O O Hf Hf Hf O O O Hf Hf Hf O O O O O Hf O O O O Hf Hf O O Hf O Hf O O O Hf Hf O O O Hf Hf O O Hf O Hf Hf O Hf O Hf O O O O O O O O O O O O O O Al O O Al O O Al Al O O O O O O Ho Al O Ho O O Ho Ho O Al O Ho Ho O", "tags": "000111010100000011001001000110110001111011011111100000000101101100010110222122122112112112122112112122221111222212121212121111222122111111112222111111111111111111111111111111", "positions_angstrom": [[7.484, 8.54, 6.242], [7.099, 0.85, 6.231], [1.597, 6.34, 5.9], [6.117, 2.349, 11.076], [6.945, 6.226, 13.836], [5.068, 0.039, 12.084], [4.735, 9.194, 8.909], [1.582, 7.856, 11.131], [6.748, 2.186, 5.364], [0.538, 0.516, 10.9], [2.865, 2.581, 6.367], [6.34, 3.605, 7.475], [8.898, 7.745, 6.289], [1.711, 3.65, 5.93], [1.023, 4.974, 6.542], [5.766, 0.5, 7.131], [2.974, 8.075, 15.156], [8.305, 4.711, 12.136], [5.43, 6.338, 6.006], [4.28, 2.982, 5.727], [8.888, 9.966, 12.084], [6.027, 9.98, 8.381], [9.657, 0.68, 8.061], [9.845, 2.751, 11.355], [5.428, 6.012, 7.621], [2.886, 7.628, 7.857], [1.308, 4.886, 8.144], [6.343, 8.948, 15.985], [1.622, 6.441, 10.356], [9.919, 5.189, 6.35], [6.491, 0.232, 9.731], [0.432, 8.668, 14.905], [6.574, 5.019, 8.258], [10.076, 2.051, 8.855], [5.82, 3.424, 5.934], [1.776, 2.711, 10.244], [5.432, 0.901, 10.787], [5.694, 4.519, 12.321], [1.602, 7.61, 14.41], [6.456, 7.503, 5.576], [4.009, 1.232, 10.021], [9.994, 5.051, 10.15], [7.07, 8.876, 7.79], [1.986, 7.874, 12.769], [7.068, 4.769, 13.162], [6.494, 4.754, 9.833], [9.772, 4.349, 11.598], [5.588, 3.858, 10.847], [9.855, 9.875, 10.806], [3.097, 2.569, 7.967], [2.08, 8.963, 5.771], [1.762, 10.338, 6.601], [2.645, 7.499, 6.252], [8.332, 1.097, 7.251], [2.472, 10.2, 8.045], [7.482, 9.965, 5.431], [10.321, 6.966, 8.3], [2.66, 8.774, 10.337], [4.007, 6.961, 5.563], [0.581, 5.843, 9.254], [1.968, 3.458, 15.048], [2.395, 1.121, 5.846], [9.361, 10.064, 9.244], [4.103, 3.826, 10.183], [0.201, 0.15, 6.931], [9.241, 6.435, 7.179], [7.943, 5.784, 7.871], [0.328, 2.017, 10.315], [3.154, 8.936, 8.779], [0.093, 8.425, 10.985], [3.239, 2.585, 9.57], [5.884, 4.93, 5.278], [5.628, 4.259, 22.705], [5.631, 7.759, 22.699], [8.156, 0.766, 22.9], [0.201, 7.725, 20.521], [8.153, 7.764, 22.896], [4.372, 0.759, 24.283], [5.541, 0.779, 20.599], [9.622, 4.261, 24.294], [2.902, 7.756, 22.89], [8.201, 5.803, 17.105], [4.004, 4.28, 18.93], [0.381, 0.772, 22.701], [1.533, 6.007, 20.992], [1.479, 4.388, 18.885], [4.373, 4.257, 24.288], [8.139, 2.63, 19.31], [0.216, 0.794, 20.526], [5.662, 2.511, 24.662], [0.398, 4.704, 12.678], [0.377, 4.259, 22.712], [9.622, 7.762, 24.283], [8.1, 5.971, 19.311], [0.188, 4.274, 20.583], [3.222, 2.505, 24.717], [1.486, 9.534, 21.12], [1.814, 0.56, 19.199], [0.413, 9.514, 24.646], [6.419, 9.789, 17.357], [1.79, 9.51, 23.178], [0.38, 7.758, 22.701], [2.906, 0.762, 22.892], [3.223, 9.507, 24.704], [9.509, 2.568, 20.852], [7.997, 9.605, 18.907], [5.42, 4.274, 20.6], [9.487, 6.022, 20.843], [8.472, 6.017, 24.716], [9.625, 0.763, 24.286], [5.632, 0.769, 22.703], [1.786, 2.509, 23.191], [1.796, 8.021, 19.21], [5.661, 9.51, 24.65], [4.255, 9.493, 20.5], [7.038, 6.012, 23.188], [2.937, 2.46, 19.344], [8.153, 4.262, 22.908], [4.245, 2.565, 20.888], [3.223, 6.012, 24.714], [5.522, 7.77, 20.506], [7.04, 9.514, 23.186], [1.535, 2.538, 20.922], [7.142, 7.776, 19.105], [6.753, 6.029, 15.782], [6.78, 2.558, 21.037], [4.37, 7.756, 24.278], [1.785, 6.006, 23.19], [8.474, 9.513, 24.714], [2.888, 6.049, 19.41], [0.412, 6.014, 24.662], [7.038, 2.513, 23.193], [4.274, 6.021, 20.884], [4.455, 1.134, 18.921], [6.749, 9.508, 20.991], [9.213, 9.769, 17.229], [6.786, 6.036, 21.001], [4.411, 7.352, 18.774], [9.579, 9.455, 20.233], [3.019, 2.301, 17.166], [8.474, 2.512, 24.722], [5.661, 6.011, 24.655], [0.414, 2.509, 24.665], [2.902, 4.258, 22.905], [9.668, 1.2, 18.789], [9.965, 7.115, 18.598], [9.439, 1.059, 16.946], [1.138, 6.128, 14.883], [2.631, 6.327, 17.27], [3.777, 7.73, 17.079], [8.907, 1.204, 15.09], [5.344, 4.78, 16.074], [1.982, 1.834, 15.76], [0.713, 4.482, 14.337], [9.424, 4.305, 18.933], [7.655, 8.378, 15.291], [8.268, 2.466, 17.126], [6.856, 4.294, 19.136], [3.078, 0.728, 14.968], [7.321, 3.789, 14.452], [0.884, 9.269, 17.144], [2.693, 9.533, 19.694], [7.093, 0.852, 19.242], [3.858, 9.768, 13.625], [3.187, 9.388, 17.522], [5.43, 7.581, 16.284], [3.432, 4.4, 16.598], [10.394, 5.377, 17.246], [0.671, 0.898, 16.448], [8.494, 2.93, 15.408], [9.901, 4.04, 15.441], [9.019, 9.732, 14.201], [4.482, 0.54, 16.861], [5.448, 9.923, 15.056]]}, "structure_after_r2SCAN": {"cell_angstrom": [10.5, 10.5, 30.0], "elements": "Si Si O O O O O Si O O Si O O O Si O O O Si O O Si Si O O O O Si O O O O Si O Si O Si O Si O O O O O Si O Si Si Si O O Si Si O O O O O O Si O O O O O Si O Si Si O Si O O O O Hf O Hf Hf Hf O O O O O O Hf Hf Hf O O O Hf Hf Hf O O O O O Hf O O O O Hf Hf O O Hf O Hf O O O Hf Hf O O O Hf Hf O O Hf O Hf Hf O Hf O Hf O O O O O O O O O O O O O O Al O O Al O O Al Al O O O O O O Ho Al O Ho O O Ho Ho O Al O Ho Ho O", "tags": "000111010100000011001001000110110001111011011111100000000101101100010110222122122112112112122112112122221111222212121212121111222122111111112222111111111111111111111111111111", "positions_angstrom": [[7.484, 8.54, 6.242], [7.099, 0.85, 6.231], [1.597, 6.34, 5.9], [6.105, 2.454, 11.068], [7.016, 6.564, 13.488], [5.166, 0.088, 11.995], [4.735, 9.194, 8.909], [1.512, 7.904, 11.067], [6.748, 2.186, 5.364], [0.532, 0.541, 10.884], [2.865, 2.581, 6.367], [6.34, 3.605, 7.475], [8.898, 7.745, 6.289], [1.711, 3.65, 5.93], [1.023, 4.974, 6.542], [5.766, 0.5, 7.131], [3.003, 8.472, 14.917], [8.172, 4.7, 11.945], [5.43, 6.338, 6.006], [4.28, 2.982, 5.727], [8.867, 10.095, 12.038], [6.027, 9.98, 8.381], [9.657, 0.68, 8.061], [9.91, 2.826, 11.388], [5.428, 6.012, 7.621], [2.886, 7.628, 7.857], [1.308, 4.886, 8.144], [6.293, 9.474, 15.7], [1.566, 6.457, 10.354], [9.919, 5.189, 6.35], [6.518, 0.305, 9.675], [0.45, 9.021, 14.808], [6.574, 5.019, 8.258], [10.076, 2.051, 8.855], [5.82, 3.424, 5.934], [1.781, 2.73, 10.242], [5.48, 0.986, 10.733], [5.571, 4.708, 12.245], [1.593, 7.956, 14.289], [6.456, 7.503, 5.576], [4.029, 1.285, 10.013], [9.916, 5.016, 9.995], [7.07, 8.876, 7.79], [1.919, 8.057, 12.667], [6.989, 5.037, 12.98], [6.477, 4.804, 9.823], [9.677, 4.43, 11.477], [5.537, 3.946, 10.82], [9.827, 9.918, 10.778], [3.097, 2.569, 7.967], [2.08, 8.963, 5.771], [1.762, 10.338, 6.601], [2.645, 7.499, 6.252], [8.332, 1.097, 7.251], [2.472, 10.2, 8.045], [7.482, 9.965, 5.431], [10.321, 6.966, 8.3], [2.618, 8.8, 10.304], [4.007, 6.961, 5.563], [0.566, 5.841, 9.23], [1.941, 3.892, 14.711], [2.395, 1.121, 5.846], [9.338, 10.075, 9.223], [4.07, 3.886, 10.137], [0.201, 0.15, 6.931], [9.241, 6.435, 7.179], [7.943, 5.784, 7.871], [0.329, 2.05, 10.313], [3.154, 8.936, 8.779], [0.02, 8.453, 10.916], [3.236, 2.617, 9.557], [5.884, 4.93, 5.278], [5.62, 4.878, 22.318], [5.622, 8.378, 22.311], [8.147, 1.384, 22.512], [0.202, 8.326, 20.158], [8.144, 8.382, 22.509], [4.363, 1.378, 23.895], [5.542, 1.381, 20.22], [9.613, 4.88, 23.907], [2.893, 8.375, 22.502], [8.188, 6.392, 16.76], [3.987, 4.861, 18.549], [0.372, 1.391, 22.314], [1.522, 6.604, 20.618], [1.452, 4.987, 18.494], [4.364, 4.876, 23.901], [8.147, 3.218, 18.961], [0.246, 1.395, 20.159], [5.653, 3.13, 24.275], [0.226, 5.066, 12.496], [0.369, 4.878, 22.324], [9.613, 8.381, 23.896], [8.077, 6.554, 18.929], [0.18, 4.869, 20.202], [3.214, 3.124, 24.33], [1.5, 10.141, 20.741], [1.839, 1.152, 18.842], [0.405, 10.132, 24.258], [6.405, 10.371, 17.032], [1.781, 10.128, 22.791], [0.371, 8.377, 22.313], [2.897, 1.381, 22.505], [3.214, 10.126, 24.316], [9.512, 3.174, 20.501], [7.956, 10.175, 18.581], [5.408, 4.866, 20.215], [9.478, 6.642, 20.444], [8.463, 6.636, 24.329], [9.616, 1.382, 23.898], [5.624, 1.388, 22.316], [1.777, 3.128, 22.804], [1.803, 8.622, 18.866], [5.653, 10.129, 24.263], [4.268, 10.094, 20.137], [7.029, 6.63, 22.8], [2.948, 3.038, 18.97], [8.145, 4.881, 22.521], [4.243, 3.156, 20.517], [3.215, 6.631, 24.326], [5.505, 8.355, 20.136], [7.032, 10.132, 22.799], [1.54, 3.155, 20.536], [7.12, 8.351, 18.733], [6.734, 6.594, 15.442], [6.774, 3.171, 20.659], [4.362, 8.375, 23.89], [1.777, 6.625, 22.803], [8.466, 10.131, 24.327], [2.882, 6.618, 19.055], [0.404, 6.633, 24.275], [7.029, 3.132, 22.806], [4.266, 6.599, 20.532], [4.463, 1.711, 18.551], [6.761, 10.096, 20.604], [9.178, 10.314, 16.897], [6.778, 6.631, 20.619], [4.384, 7.944, 18.442], [9.597, 10.047, 19.845], [3.011, 2.854, 16.811], [8.465, 3.13, 24.334], [5.653, 6.629, 24.267], [0.405, 3.128, 24.278], [2.894, 4.877, 22.518], [9.724, 1.799, 18.45], [10.017, 7.749, 18.184], [9.474, 1.588, 16.648], [1.118, 6.482, 14.765], [2.603, 6.89, 16.963], [3.749, 8.279, 16.744], [8.925, 1.705, 14.818], [5.239, 5.439, 15.739], [1.964, 2.296, 15.445], [0.644, 4.882, 14.12], [9.408, 4.904, 18.568], [7.586, 8.853, 14.999], [8.246, 2.952, 16.856], [6.848, 4.884, 18.761], [3.049, 1.202, 14.645], [7.188, 4.174, 14.338], [0.814, 9.716, 16.974], [2.724, 10.131, 19.305], [7.113, 1.44, 18.908], [3.745, 10.136, 13.42], [3.167, 9.953, 17.192], [5.414, 8.116, 16.018], [3.343, 4.966, 16.232], [10.395, 5.966, 16.912], [0.687, 1.334, 16.142], [8.463, 3.396, 15.173], [9.849, 4.507, 15.235], [9.078, 10.169, 14.128], [4.448, 1.085, 16.508], [5.347, 10.396, 14.784]]}, "notes_on_the_results": {"known_limit": "Where our DFT code holds a lanthanide's 4f shell in the core, it uses pslibrary's PAW files with an added f projector. That projector was set by agreement with VASP, so a repeat in VASP isn't wholly independent. "}, "run_times": ["melt and quench of 2 cells with the learned potential PET-MAD, 64 runs (174 atoms): 2,247 to 5,195 s each on 4 vCPUs (AMD EPYC, Intel Xeon).", "r²SCAN relaxation in our DFT code, 128 runs (174 atoms): 154 to 872 s each on 16 vCPUs (AMD EPYC, Intel Xeon).", "HSE06 single point in our DFT code, 4 runs (174 atoms): 819 to 1,365 s each on 16 vCPUs (AMD EPYC, Intel Xeon)."]}